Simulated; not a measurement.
{"formula": "Sr2RhRuO6", "space_group": "R-3", "property": "electronic permittivity and Born charges", "method": {"name": "HSE06 perturbation theory, with the ions held, on the structure from r²SCAN, in its magnetic order", "program": "dft", "known_error": "In our tests of HSE06 on 15 magnetic insulators, beside four in which it gave no value or didn't finish, the electronic permittivity was typically 6% from the measured one, and no crystal's mean error was much over 10%, except in two compounds of Eu, whose values were 20 and 51% too high, but no tested crystal had a moment on a 4d or 5d metal."}, "notes": ["The indices and the reflectance, at normal incidence, hold well below the gap and above the vibrations, and the polarisability is by Clausius and Mossotti's relation. A single permittivity is a mean over directions, and the single index and the reflectance follow from the mean electronic permittivity. The principal indices are listed lowest first, and the birefringence is their spread.", "Tensors have x along a and y in the plane of a and b, and a Born tensor is that of the atom at its site's listed position, with a row for each direction of the field.", "The structure's stability wasn't tested in HSE06.", "The remaining notes are on the crystal's structure and ground state.", "r²SCAN can choose the wrong magnetic order, or give one to a crystal that really has none."], "caution": "Some of these results are doubtful; see the notes after them.", "values": {"electronic_permittivity": 8.37, "refractive_index": 2.89, "principal_refractive_indices": [2.864, 2.909, 2.909], "birefringence": 0.044, "reflectance_below_the_gap": 0.237, "electronic_polarisability_Å3_per_formula_unit": 20.6, "electronic_permittivity_tensor": [[8.46, 0, 0], [0, 8.46, 0], [0, 0, 8.2]], "born_charges_e": [{"site": "Sr", "mean": 2.58, "tensor": [[2.61, 0.08, 0], [-0.08, 2.61, 0], [0, 0, 2.53]]}, {"site": "Rh", "mean": 3.57, "tensor": [[3.73, -0.3, 0], [0.3, 3.73, 0], [0, 0, 3.26]]}, {"site": "Ru", "mean": 8.8, "tensor": [[8.87, 1.9, 0], [-1.9, 8.87, 0], [0, 0, 8.65]]}, {"site": "O", "mean": -2.92, "tensor": [[-3.37, -1.64, 1.65], [-1.05, -2.57, 1.0], [1.54, 1.39, -2.83]]}]}, "structure": {"cell": {"a": 5.618, "c": 13.327}, "sites": [["Sr", "6c", 0, 0, 0.2494], ["Rh", "3a", 0, 0, 0], ["Ru", "3b", 0, 0, 0.5], ["O", "18f", 0.0074, 0.4427, 0.2492]], "relaxed_in": "r²SCAN", "starting_structure": "a calculated one from the Alexandria database"}, "ground_state": {"method": "r²SCAN", "program": "dft", "energy_above_hull_meV_per_atom": 0, "magnetic_order": "ferromagnetic"}, "notes_on_the_results": {"notes": ["Where the gap without exact exchange is narrow or closed, as it is here, HSE06's electronic permittivity can be far off.", "The remaining notes are on the crystal's structure and ground state.", "Without a U, the gap in r²SCAN of a compound with moments on an open d shell can be several times too narrow.", "The ground state leaves out spin–orbit coupling, which is strong on Ru, and can change or remove the moments, and with them the order and any gap."]}, "run_times": {"this_property": ["HSE06 single point (10 atoms, 4×4×4 k-mesh, spin-polarised): 39 s on 16 vCPUs (Intel Xeon).", "HSE06 DFPT permittivity and Born charges with their ground state (10 atoms, 4×4×4 k-mesh, further k-points of its own for the field's response, spin-polarised): 6.4 min on 16 vCPUs (Intel Xeon).", "Together these used 1.9 vCPU-hours."]}}